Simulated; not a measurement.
{"formula": "CoAs2", "space_group": "P2_1/c", "property": "point defect", "of": {"defect": "N on As's site", "site": ["As", "4e", 0.1571, 0.1344, 0.8259]}, "method": {"name": "HSE06 supercell at one k-point, with the atoms held where r²SCAN left them after a search in PBEsol, and corrected for its size", "program": "VASP 6.6.1, with our DFT code for the band gap and the permittivities, and pydefect 0.10.1 for the correction", "known_error": "This sort of defect wasn't checked systematically, but donors' levels deeper than 0.1 eV were 0.3 eV from measured ones on average, and anion vacancies' 0.5 eV."}, "notes": ["VASP then ran HSE06 on one of the defect's structures and on the perfect cell, with the atoms held. Those are the states that were stable in r²SCAN or might become so, and the hybrid hasn't tested any other charge. The valence-band top is the perfect cell's highest level, moved by r²SCAN's step from its k-point to the true top, and the gap of 0.3 eV is HSE06's by our DFT code.", "An electron that might trap itself beside it wasn't sought. Only the nearest neighbours are listed, so longer bonds may be left out.", "HSE06 may make the gap of a non-magnetic compound of Co far too wide, as it does pyrite's by over 1 eV, so levels may lie nearer one edge or both than is given."], "caution": "Some of these results are doubtful; see the notes after them.", "structure": {"cell": {"a": 5.886, "b": 5.847, "c": 5.937, "beta": 115.78}, "sites": [["Co", "4e", 0.2286, 0.0012, 0.2157], ["As", "4e", 0.1571, 0.1344, 0.8259], ["As", "4e", 0.3459, 0.6324, 0.1335]], "relaxed_in": "r²SCAN", "starting_structure": "a measured one from the Crystallography Open Database"}, "values": {"host_band_gap_eV": 0.28, "stable_charges": [0], "transition_levels": []}, "ground_state": {"method": "r²SCAN", "program": "our DFT code", "energy_above_hull_meV_per_atom": 0, "magnetic_order": "none"}, "notes_on_the_results": {"notes": ["Charges from +2 to −2 were calculated, in a supercell of 72 atoms whose images lie 10.7 Å apart. There, at one mean-value k-point, away from Γ, VASP relaxed 14 defect structures with PBEsol, and then, with r²SCAN, the best at each charge that the defect held. A relaxation stops, often at its first step in the second functional, once it is predicted to gain under 4 meV more in the first or 8 meV in the second, and that gain is counted. One that runs out of steps may have up to 50 meV left. The size correction (after Kumagai and Oba) uses a static permittivity of 32 to 39 by axis, from our DFT code's perturbation theory with r²SCAN. That functional gives this crystal a direct gap of only 0.30 eV, so the permittivity is a rough one, from a coarse k-mesh that avoids the points of high symmetry. Of two sites it is on the one that is lowest at a charge of 0, by 0.68 eV in PBEsol. Its other charges were started only there, and on another site its levels may differ.", "The defect is neutral at every Fermi level, with no level found in the gap. No positive state was found to be stable in the gap. No negative state was found to be stable in the gap.", "Counting from the valence-band top, the study from r²SCAN's energies, in the same gap, has no level in the gap.", "At a charge of 0, it has 3 Co at 1.98 to 2.35 Å and 1 As at 2.07 Å, where As had 3 Co at 2.31 Å and 1 As at 2.47 Å.", "The remaining notes are on the crystal's structure and ground state.", "In r²SCAN, a gap as narrow as this crystal's is often half the real one, or less."]}, "run_times": {"this_property": ["Our DFT code, r²SCAN single point (12 atoms, 48 k-points): 10 s on 4 vCPUs (AMD EPYC).", "Our DFT code, HSE06 single point with band energies, 2 runs (12 atoms, 96 k-points): 3.5 min (bands at 5 k-points) and 4.3 min (bands at 7 k-points) on 16 vCPUs (AMD EPYC).", "Our DFT code, r²SCAN single point with band energies (12 atoms, 5×5×5 k-mesh, bands at 4 k-points): 11 s on 4 vCPUs (AMD EPYC).", "Our DFT code, r²SCAN DFPT permittivity and Born charges with their ground state (12 atoms, 48 k-points): 5.2 min on 16 vCPUs (AMD EPYC).", "Our DFT code, r²SCAN DFPT Γ-point phonons with their ground state (12 atoms, 48 k-points): 21 min on 16 vCPUs (AMD EPYC).", "pydefect, finite-size charge corrections, 12 runs: 2 to 3 s each on 4 vCPUs (Intel Xeon), summing to 25 s.", "Its runs, timed or not, include those on the perfect crystal, and the semilocal search for the defect's structures."]}}